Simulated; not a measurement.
{"formula": "Sc5Ga3", "space_group": "C2/m", "property": "plasma frequency and Fermi velocity", "method": {"name": "r²SCAN", "program": "The DFT code and BoltzTraP2 26.3.1", "known_error": "In our tests on 28 metals, its plasma frequencies missed the measured ones by 13% in the median and were mostly too high, most of all in the magnets Fe and FeSn, at 1.7 and 2.6 times the measured."}, "notes": ["BoltzTraP2 interpolated the bands from 1359 irreducible k-points. The sums over the Fermi surface are at 300 K, without spin–orbit coupling. The plasma frequency is Drude's, unscreened. All electrons are taken to have one mean free path λ, which isn't calculated. Correlations that make electrons heavier are left out.", "These are the figures of the magnetic order that is given, and can change much with that order."], "caution": "The crystal's structure or ground state is in some doubt; see the notes after the results.", "values": {"plasma_frequency_eV": 1.59, "rms_fermi_velocity_1e5_m_per_s": 1.55, "resistivity_times_mean_free_path_1e-16_ohm_m2": 33.4, "lowest_plasma_frequency_eV": 1.13, "highest_plasma_frequency_eV": 2.02, "resistivity_times_mean_free_path_along_best_axis_1e-16_ohm_m2": 22.1, "resistivity_times_mean_free_path_along_worst_axis_1e-16_ohm_m2": 56.5, "spin_polarisation_of_current_percent": 7}, "structure": {"cell": {"a": 8.053, "b": 13.935, "c": 5.958, "beta": 91.52}, "sites": [["Sc", "4g", 0, 0.1499, 0], ["Sc", "4h", 0, 0.1825, 0.5], ["Sc", "4i", 0.2667, 0, 0.2634], ["Sc", "8j", 0.1236, 0.3798, 0.2415], ["Ga", "4i", 0.0943, 0, 0.6961], ["Ga", "8j", 0.2, 0.2989, 0.783]], "relaxed_in": "r²SCAN", "starting_structure": "a calculated one from the Materials Project"}, "ground_state": {"method": "r²SCAN", "program": "dft", "energy_above_hull_meV_per_atom": 9, "magnetic_order": "ferromagnetic", "kind_of_order_is_decided_in_this_method": false}, "notes_on_the_results": {"notes": ["The plasma frequency is 2.02 eV at 29° from the normal to the ab plane, 1.48 along b and 1.13 at 29° from a, with a root mean square of 1.59.", "The resistivity times λ is 22.1 × 10⁻¹⁶ Ω m² at 29° from the normal to the ab plane, 37.1 along b and 56.5 at 29° from a, with a harmonic mean of 33.4.", "The mean plasma frequency is 1.16 eV for the majority spin and 1.08 eV for the minority spin, which add in squares. In these sums the two spins have 0.48 and 0.35 states per eV and atom, with root-mean-square velocities of 1.49 and 1.64 × 10⁵ m/s. With one relaxation time, the current's spin polarisation is 7%, in favour of the majority spin.", "The remaining notes are on the crystal's structure and ground state.", "DFT often gives a metal weak moments that the real one lacks, so this one's may not be real."]}, "run_times": {"this_property": ["r²SCAN single point with band energies, 8 runs (16 atoms, 288 k-points, spin-polarised): from 71 s (bands at 186 k-points) to 2.6 min (bands at 679 k-points) on 16 vCPUs (AMD EPYC), summing to 14 min.", "BoltzTraP2, band interpolation and Boltzmann transport, 4 runs (16 atoms, 20 bands): from 4 s (76 irreducible k-points) to 10 s (1,359 irreducible k-points) on 4 vCPUs (AMD EPYC), summing to 23 s.", "Together these used 3.8 vCPU-hours."]}}